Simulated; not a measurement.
{"formula": "Ag4AuF5", "space_group": "Immm", "property": "magnetic moments under pressure", "method": {"name": "r²SCAN, from cells of slightly less and more volume with the shape and atoms relaxed, at 0 K", "program": "dft", "known_error": "In our tests of r²SCAN on three strongly magnetic metals, the net moment's fall with pressure was within 12% of the measured one in two of them, but three times too small in YFe₂, and in 29 crystals whose d ln m/d ln V was 1 or more, another meta-GGA found no magnetic order in half, and typically differed by a factor of two in the rest."}, "notes": ["The values leave out spin–orbit coupling.", "The remaining notes are on the crystal's structure and ground state.", "Without a U, r²SCAN can turn an insulating oxide or halide with moments into a metal.", "r²SCAN can give a metal moments that are too large, or that the real one lacks, and can choose the wrong order."], "values": {"log_moment_slope_with_log_volume": -1.14, "hydrostatic_bulk_modulus_GPa": 54.0}, "structure": {"cell": {"a": 3.292, "b": 7.385, "c": 12.842}, "sites": [["Ag", "4g", 0, 0.2199, 0], ["Ag", "4i", 0, 0, 0.2773], ["Au", "2c", 0.5, 0.5, 0], ["F", "2b", 0, 0.5, 0.5], ["F", "8l", 0, 0.2486, 0.162]], "relaxed_in": "r²SCAN", "starting_structure": "a calculated one from the Alexandria database"}, "ground_state": {"method": "r²SCAN", "program": "dft", "energy_above_hull_meV_per_atom": 119, "magnetic_order": "antiferromagnetic"}, "notes_on_the_results": {"notes": ["With 2% less and more volume (steps of 0.02 in ln V), and the shape and atoms relaxed, in the same magnetic order, the pressure changes by +1.13 and −1.03 GPa, which is a bulk modulus of 54.0 GPa. Each 1% of volume changes a by 1.15%, b by −0.45% and c by 0.30%.", "The integral of the spin density's size, which is 0.08 μB per atom, changes by +2.19% when squeezed and by −2.38% when stretched, so d ln m/d ln V is −1.14."]}, "run_times": {"this_property": ["r²SCAN relaxation in a fixed cell, 7 runs (20 atoms, 270 k-points, spin-polarised): from 36 s (4 steps) to 93 s (2 steps) on 16 vCPUs, summing to 7.0 min."]}}